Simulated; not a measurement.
{"compound": "Er2(C2H12B2N)6", "formula": "C12H72B12Er2N6", "g_per_mol": 765.0, "ligands_with_charges_guessed_from_their_bond_lengths": {"C2H12B2N": "[BH3-][N+]([BH3-])(C)C, bound 4 by 2 B and 4 H, 2 by 2 B and 4 H to 2 metal atoms"}, "crystal": "The start is a measured structure (at 193 K, Scott R. Daly et al., 2010, doi:10.1021/ja9098005; COD 4101916). Some of its sites were disordered, and only one of each was kept. As it's used here, it's in Pna2_1 and is made of molecules, with 4 C12H72B12Er2N6 in a primitive cell.", "method": "Plane-wave PAW DFT in VASP 6.6.1, at 520 eV, without spin–orbit coupling. rev-vdW-DF2 relaxed the crystal, with its cell and in its starting symmetry unless a mode at Γ proved clearly unstable, and the free molecule. r²SCAN-D4, r²SCAN+rVV10 and, in all but the dearest crystals, PBE0-D4 are single points on those structures. The compound is taken to stay this crystal and to evaporate whole: melting, other crystal forms, the loss of a ligand and decomposition weren't calculated, so a value doesn't show that it can be sublimed. Each molecule is in a cube that keeps it over 9 Å from its images, with a dipole correction. The crystal's k-mesh is 2×2×1 for its energies, in a primitive cell of 9.2×13.8×28.0 Å, and repeats over at least 10.5 Å for its relaxation. PBE0's exact exchange is cut off at 7 Å in both phases. No other size of molecule was tried in the vapour. Its vibrations weren't calculated, so it has no vapour pressure, and the crystal's stability is untested.", "known_errors": ["In a check against measurements, rev-vdW-DF2 met our marks for enthalpies and temperatures, but missed our mark for changes between like compounds. They're mostly halides, carbonyls, cyclopentadienyls and β-diketonates, with no amide or alkoxide. Some vibrations, single points and gases' shapes were redone after its first scores.", "On 69 measured crystals the enthalpy's mean error was 13% in rev-vdW-DF2, 13% in r²SCAN-D4, 19% in r²SCAN+rVV10 and 11% in PBE0-D4, with biases of +8%, +3%, +17% and +3%. Part of that is the measurements', as two of one compound differ by 13% on average, in the 39 that have several. In rev-vdW-DF2 the change between 92 like pairs was off by 14 kJ/mol (81% of its mean size), with the right sign in 40 of the 53 changes of 10 kJ/mol or more.", "On 29, the kelvins at which a measured pressure is reached were off by 8%, 12%, 8% and 12%, in that order of methods, and the pressures by a mean 1.0, 1.6, 1.0 and 1.7 powers of ten. For the 16 metal-organics, hypothetical packings included, log10 of the calculated pressure over the measured one averaged +1.2, +1.9, +0.1 and +2.4, and 9 M(acac)3's entropies of sublimation were 12 to 20% too high, which r²SCAN+rVV10's high enthalpies offset.", "Hypothetical packings were off by 24% in 25 enthalpies and 15% in 6 temperatures, in rev-vdW-DF2. The worst temperature, ZrBr4's, was off by -44%.", "A second DFT program, our DFT code, repeated 44 early crystals' static energies on the same structures. It differed by a mean 1.5% in r²SCAN+rVV10, but was always lower in rev-vdW-DF2: by 4 to 7% for compounds with carbon, and by up to 18% for halides.", "In small crystals, 680 eV (six tested) or finer grids (five) moved the static energies by 0.6% at most. Another 3 Å on the least vacuum and the mesh's least repeat (eleven) moved them by up to 0.3%, or 2% in SbI3. A larger cell for the vibrations moved six crystals' entropies by up to 1.6%, and their lowest optical modes by up to 7%, but in 39 whose first cell had forces of over 0.04 eV/Å it moved the entropy by up to 6%, and in 17 of those a low mode by 10 to 58%. ", "For a random 30 early molecules of over 35 atoms, a longer search of the gas's shapes, from another seed, gained at most 0.6 kJ/mol (0.3% of the static energy). "], "spin": {"net_unpaired_electrons": "0", "about": "No other spin of the crystal's own molecule was calculated. The monomer's spin was chosen separately. The 4f shell of Er is held in the core, and isn't counted."}, "sublimation": [{"change": "Er2(C2H12B2N)6, crystal → Er2(C2H12B2N)6, gas", "static_energy_kJ_per_mol": {"rev-vdW-DF2": 210.6, "r²SCAN-D4": 168.5, "r²SCAN+rVV10": 197.9, "PBE0-D4": 168.9, "range": "42.1 kJ/mol, 23% of their mean size"}, "enthalpy_at_298_K_kJ_per_mol_guessed_as_2RT_less": {"rev-vdW-DF2": 205.7, "r²SCAN-D4": 163.5, "r²SCAN+rVV10": 192.9, "PBE0-D4": 163.9, "range": "42.2 kJ/mol, 23% of their mean size"}}, {"change": "1/2 Er2(C2H12B2N)6, crystal → ErB6C6H36N3 (the monomer), gas", "static_energy_kJ_per_mol": {"rev-vdW-DF2": 122.6, "r²SCAN-D4": 100.3, "r²SCAN+rVV10": 116.3, "PBE0-D4": 100.2, "range": "22.4 kJ/mol, 20% of their mean size"}, "enthalpy_at_298_K_kJ_per_mol_guessed_as_2RT_less": {"rev-vdW-DF2": 117.7, "r²SCAN-D4": 95.3, "r²SCAN+rVV10": 111.4, "PBE0-D4": 95.2, "range": "22.5 kJ/mol, 21% of their mean size"}}], "parts_of_the_first_static_energy_kJ_per_mol": {"parting_the_rigid_molecules_in_rev-vdW-DF2": 217.1, "their_relaxing_in_the_gas_in_rev-vdW-DF2": -6.5, "the_D4_term_of_r²SCAN-D4": 113.0, "the_D4_term_of_PBE0-D4": 173.9}, "in_rev-vdW-DF2": {"mean_bonds_Å": {"measured": {"Er–B": 2.735}, "relaxed_crystal": {"Er–B": 2.7}, "gas": {"Er–B": 2.7}}, "crystal": {"density_g_per_cm3": 1.417, "short_contacts_between_molecules_Å": {"C···H": 2.66, "H···H": 2.13, "B···H": 2.95}, "space_group": "Pna2_1", "hall_symbol": "P 2c -2n", "cell_Å_and_degrees": [28.04, 13.834, 9.244, 90.0, 90.0, 90.0], "fractional_sites": "Er 0.0613 0.7590 0.9744; Er 0.2738 0.7647 0.0198; N 0.9973 0.6403 0.7361; N 0.0141 0.8888 0.2367; N 0.3506 0.8737 0.2298; N 0.3136 0.6394 0.7419; N 0.1717 0.8940 0.7758; N 0.1638 0.6370 0.2264; C 0.9485 0.5996 0.7460; C 0.0172 0.6174 0.5908; C 0.0381 0.9158 0.3747; C 0.9652 0.9307 0.2349; C 0.3998 0.8962 0.1809; C 0.3440 0.9104 0.3796; C 0.3608 0.5906 0.7314; C 0.2870 0.6233 0.6048; C 0.1664 0.0014 0.7709; C 0.1984 0.8629 0.6442; C 0.1694 0.5298 0.2338; C 0.1380 0.6696 0.3587; B 0.0303 0.5946 0.8562; B 0.9959 0.7539 0.7582; B 0.0439 0.9280 0.1046; B 0.0114 0.7753 0.2223; B 0.3423 0.7606 0.2253; B 0.3136 0.9245 0.1263; B 0.3210 0.7511 0.7674; B 0.2843 0.5980 0.8741; B 0.1200 0.8474 0.7698; B 0.1356 0.6644 0.0859; B 0.1988 0.8653 0.9182; B 0.2159 0.6824 0.2283; H 0.9500 0.5207 0.7294; H 0.9255 0.6331 0.6636; H 0.9337 0.6153 0.8535; H 0.0188 0.5385 0.5761; H 0.0531 0.6486 0.5826; H 0.9944 0.6492 0.5065; H 0.0402 0.9951 0.3831; H 0.0743 0.8853 0.3754; H 0.0179 0.8867 0.4670; H 0.9449 0.9037 0.3285; H 0.9471 0.9081 0.1348; H 0.9673 0.0101 0.2387; H 0.4049 0.9749 0.1791; H 0.4048 0.8663 0.0717; H 0.4259 0.8627 0.2542; H 0.3693 0.8740 0.4525; H 0.3074 0.8940 0.4150; H 0.3497 0.9891 0.3820; H 0.3556 0.5125 0.7146; H 0.3808 0.6029 0.8322; H 0.3812 0.6211 0.6406; H 0.3066 0.6564 0.5142; H 0.2517 0.6571 0.6135; H 0.2823 0.5453 0.5861; H 0.2018 0.0358 0.7699; H 0.1466 0.0253 0.8668; H 0.1467 0.0221 0.6726; H 0.1791 0.8867 0.5468; H 0.2013 0.7837 0.6441; H 0.2343 0.8948 0.6446; H 0.1907 0.5108 0.3295; H 0.1876 0.5048 0.1355; H 0.1342 0.4951 0.2412; H 0.1017 0.6388 0.3594; H 0.1355 0.7489 0.3580; H 0.1575 0.6458 0.4556; H 0.0303 0.5072 0.8540; H 0.9707 0.7943 0.6703; H 0.0477 0.0152 0.1034; H 0.9891 0.7380 0.3195; H 0.3678 0.7174 0.3096; H 0.3172 0.0119 0.1264; H 0.3426 0.7903 0.6699; H 0.2778 0.5114 0.8673; H 0.1023 0.8639 0.6523; H 0.1562 0.6370 0.9782; H 0.1776 0.8938 0.0243; H 0.2338 0.6675 0.3455; H 0.0162 0.6229 0.9770; H 0.0713 0.6252 0.8348; H 0.0373 0.7835 0.7437; H 0.9819 0.7704 0.8827; H 0.0235 0.9013 0.9915; H 0.0840 0.8895 0.1101; H 0.0528 0.7439 0.2209; H 0.9918 0.7566 0.1054; H 0.3507 0.7330 0.1005; H 0.3000 0.7453 0.2550; H 0.2728 0.9002 0.1645; H 0.3212 0.8940 0.0017; H 0.3430 0.7612 0.8824; H 0.2810 0.7885 0.7788; H 0.2454 0.6411 0.8777; H 0.3069 0.6173 0.9866; H 0.0956 0.8866 0.8654; H 0.1223 0.7590 0.7924; H 0.1314 0.7540 0.0835; H 0.0948 0.6283 0.0908; H 0.2021 0.7757 0.9207; H 0.2399 0.9001 0.9164; H 0.2143 0.7703 0.2018; H 0.2394 0.6400 0.1336"}, "gas": {"Er2(C2H12B2N)6": {"search": "The learned potential OrbMol-v2 relaxed 24 shaken starts, with any groups turned, and no other isomer tried. DFT relaxed the shape that it has in the crystal's start, and the potential's lowest. The first ended lower, by 0.5 kJ/mol.", "ligand_atoms_at_bonding_distance": "Er has 6 B and 12 H (×2)", "dipole_D": 0.0, "structure_Å": "Er -1.356 1.389 -2.270; Er 1.356 -1.389 2.270; N -4.133 0.647 -3.871; N 0.314 4.168 -2.950; N 4.133 -0.647 3.871; N -0.314 -4.168 2.950; N 1.069 -1.795 -1.750; N -1.069 1.795 1.750; C -5.078 1.615 -4.483; C -4.642 -0.733 -4.084; C 1.275 4.874 -2.065; C 0.211 4.898 -4.239; C 5.078 -1.615 4.483; C 4.642 0.733 4.084; C -0.211 -4.898 4.239; C -1.275 -4.874 2.065; C 2.304 -1.789 -2.587; C 0.646 -3.209 -1.550; C -2.304 1.789 2.587; C -0.646 3.209 1.550; B -3.993 0.933 -2.321; B -2.700 0.800 -4.534; B 0.808 2.685 -3.199; B -1.108 4.087 -2.255; B 2.700 -0.800 4.534; B 3.993 -0.933 2.321; B 1.108 -4.087 2.255; B -0.808 -2.685 3.199; B -0.084 -1.047 -2.553; B -1.390 1.100 0.379; B 1.390 -1.100 -0.379; B 0.084 1.047 2.553; H -6.069 1.514 -4.014; H -5.152 1.428 -5.565; H -4.702 2.633 -4.317; H -5.624 -0.845 -3.601; H -3.934 -1.444 -3.638; H -4.726 -0.934 -5.162; H 2.264 4.910 -2.545; H 1.356 4.326 -1.118; H 0.915 5.895 -1.865; H -0.158 5.919 -4.059; H -0.493 4.368 -4.893; H 1.198 4.936 -4.724; H 6.069 -1.514 4.014; H 4.702 -2.633 4.317; H 5.152 -1.428 5.565; H 4.726 0.934 5.162; H 3.934 1.444 3.638; H 5.624 0.845 3.601; H -1.198 -4.936 4.724; H 0.493 -4.368 4.893; H 0.158 -5.919 4.059; H -0.915 -5.895 1.865; H -1.356 -4.326 1.118; H -2.264 -4.910 2.545; H 3.097 -2.358 -2.079; H 2.632 -0.752 -2.728; H 2.085 -2.242 -3.566; H 0.454 -3.674 -2.528; H -0.278 -3.221 -0.957; H 1.429 -3.764 -1.013; H -2.085 2.242 3.566; H -2.632 0.752 2.728; H -3.097 2.358 2.079; H -1.429 3.764 1.013; H 0.278 3.221 0.957; H -0.454 3.674 2.528; H -5.048 0.866 -1.730; H -2.711 0.579 -5.725; H 1.900 2.633 -3.723; H -1.554 5.178 -1.965; H 2.711 -0.579 5.725; H 5.048 -0.866 1.730; H 1.554 -5.178 1.965; H -1.900 -2.633 3.723; H -0.365 -1.694 -3.540; H -1.768 -0.039 0.542; H 1.768 0.039 -0.542; H 0.365 1.694 3.540; H -3.515 2.075 -2.192; H -3.196 0.102 -1.861; H -1.945 -0.002 -3.973; H -2.316 1.954 -4.318; H -0.028 2.130 -3.934; H 0.830 2.116 -2.097; H -0.976 3.404 -1.235; H -1.873 3.515 -3.038; H 2.316 -1.954 4.318; H 1.945 0.002 3.973; H 3.196 -0.102 1.861; H 3.515 -2.075 2.192; H 1.873 -3.515 3.038; H 0.976 -3.404 1.235; H -0.830 -2.116 2.097; H 0.028 -2.130 3.934; H 0.351 0.060 -2.899; H -1.076 -0.906 -1.822; H -0.355 1.124 -0.311; H -2.268 1.757 -0.216; H 0.355 -1.124 0.311; H 2.268 -1.757 0.216; H 1.076 0.906 1.822; H -0.351 -0.060 2.899"}, "ErB6C6H36N3 (the monomer)": {"search": "The learned potential OrbMol-v2 relaxed 40 shaken starts, with its groups turned and its ligands swung about the metal. DFT relaxed the shape that it has in the crystal's start, and the potential's lowest. The second ended lower, by 80.3 kJ/mol.", "net_unpaired_electrons": 0, "ligand_atoms_at_bonding_distance": "Er has 6 B and 12 H", "dipole_D": 0.02, "structure_Å": "Er 0.000 0.000 0.000; N -0.752 -2.919 1.252; N 2.586 1.642 1.126; N -1.834 1.277 -2.378; C -0.352 -3.410 2.597; C -1.549 -3.971 0.569; C 2.783 3.112 1.031; C 3.757 1.039 1.817; C -3.251 0.925 -2.659; C -1.388 2.305 -3.354; B -1.630 -1.605 1.398; B 0.548 -2.593 0.402; B 2.451 1.033 -0.333; B 1.268 1.328 1.953; B -1.707 1.858 -0.907; B -0.932 -0.020 -2.514; H -2.630 -1.786 2.055; H -1.931 -1.244 0.258; H -0.936 -0.725 1.941; H -1.252 -3.632 3.190; H 0.231 -2.629 3.102; H 0.265 -4.315 2.494; H -0.942 -4.882 0.461; H -1.838 -3.609 -0.427; H -2.456 -4.188 1.153; H 3.691 3.328 0.449; H 2.872 3.538 2.042; H 1.915 3.556 0.527; H 4.672 1.250 1.244; H 3.612 -0.047 1.880; H 3.843 1.454 2.832; H -3.581 0.170 -1.933; H -3.336 0.512 -3.676; H -3.880 1.822 -2.561; H -1.470 1.904 -4.376; H -0.340 2.560 -3.150; H -2.007 3.209 -3.252; H 1.252 -3.564 0.240; H 3.437 1.224 -1.009; H 1.304 1.785 3.073; H -2.390 2.843 -0.735; H -0.973 -0.501 -3.624; H 1.168 -1.718 1.012; H 0.195 -2.152 -0.707; H 1.469 1.565 -0.856; H 2.253 -0.192 -0.233; H 1.155 0.101 1.999; H 0.296 1.810 1.343; H -0.517 2.131 -0.729; H -2.052 0.973 -0.102; H -1.344 -0.835 -1.684; H 0.244 0.286 -2.242"}}}, "run_times": ["r²SCAN single point on a molecule, to choose its spin, in VASP (104 atoms): 105 s on 32 vCPUs (AMD EPYC).", "rev-vdW-DF2 relaxation of a crystal and its cell in VASP (416 atoms): 6,729 s on 32 vCPUs (AMD EPYC).", "single points on a crystal, up to r²SCAN+rVV10, in VASP (416 atoms): 3,610 s on 32 vCPUs (AMD EPYC).", "single points on a crystal, up to PBE0, in VASP (416 atoms): 18,801 s on 32 vCPUs (AMD EPYC).", "rev-vdW-DF2 single point on a molecule in its crystal's shape, in VASP (104 atoms): 268 s on 32 vCPUs (Intel Xeon).", "a search of a molecule's shapes, with the learned potential OrbMol-v2, 3 runs (52 to 104 atoms): 189 to 301 s each on 8 vCPUs (AMD EPYC, Intel Xeon).", "rev-vdW-DF2 relaxation of a molecule in VASP, 2 runs (104 atoms): 1,171 to 1,708 s each on 32 vCPUs (AMD EPYC, Intel Xeon).", "single points on a molecule, up to r²SCAN+rVV10, in VASP (104 atoms): 1,394 s on 32 vCPUs (AMD EPYC).", "single points on a molecule, up to PBE0, in VASP (104 atoms): 570 s on 32 vCPUs (AMD EPYC).", "r²SCAN single point on a molecule, to choose its spin, in VASP (52 atoms): 80 s on 16 vCPUs (AMD EPYC).", "rev-vdW-DF2 relaxation of a molecule in VASP, 2 runs (52 atoms): 732 to 1,395 s each on 16 vCPUs (AMD EPYC).", "single points on a molecule, up to r²SCAN+rVV10, in VASP (52 atoms): 610 s on 16 vCPUs (AMD EPYC).", "single points on a molecule, up to PBE0, in VASP (52 atoms): 485 s on 16 vCPUs (AMD EPYC)."]}